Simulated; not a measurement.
{"formula": "GeSi", "space_group": "F-43m", "property": "point defect", "of": {"defect": "Er on Si's site"}, "method": {"name": "DD-RSH-CAM supercell at one k-point, with the atoms relaxed from where r²SCAN left them after a search in PBEsol, and corrected for its size, with r²SCAN's changes of energy in a larger supercell of 256 atoms, with the 4f electrons of Er held in the core, as many as Er³⁺ has", "program": "Our DFT code for the hybrid's energies, with VASP 6.6.1 for the search and the defect's orbitals, our DFT code for the band gap and the permittivities, our DFT code for the step to the valence-band top, and pydefect 0.10.1 for the correction", "known_error": "This sort of defect wasn't checked systematically, but donors' levels deeper than 0.1 eV were 0.4 eV from measured ones on average, and anion vacancies' 0.2 eV; any level at which the 4f shell of Er gains or loses an electron is missing, and so is any charge that needs one; those tests had no larger supercell and no relaxation in the hybrid. This method failed a later check on impurities of many sorts, though it would have passed without the cases in Ge. It missed 6 of 24 measured levels, and we allowed at most a fifth. With each missed one put at a band edge, it was off by 19% of the gap on average, and a guess of mid-gap by 28%. That leaves out 82 more, which it hadn't settled or hadn't been run for. Of the 17 in hosts other than Ge it missed 3, and was off by 14%, against that guess's 25%. Any check of this hybrid's levels against measurement, here or in the notes, used r²SCAN's step from the supercell's highest filled level to the valence-band top. None was repeated with the hybrid's own step, which is used here. That step is calculated in our DFT code. None of our checks against measurement used the larger supercell that is used here, or its k-point. Those checks against measurement, and any on this hybrid's levels in the notes, took its energies from VASP, and weren't repeated with our DFT code's, which are used here."}, "notes": ["Charges from +1 to −1 were calculated, in a supercell of 54 atoms whose images lie 11.8 Å apart. There, at one mean-value k-point, away from Γ, VASP relaxed nine defect structures with PBEsol, and then, with r²SCAN, the best at each charge that the defect held. A relaxation stops, often at its first step in the second functional, once it is predicted to gain under 4 meV more in the first or 8 meV in the second, and that gain is counted. One that runs out of steps may have up to 50 meV left. The size correction (after Kumagai and Oba) uses a static permittivity of 13.0.", "The 4f electrons of Er are held in the core, so any band edge, level or trapping that they would bring is left out."], "caution": "Some of these results are doubtful; see the notes after them.", "values": {"host_band_gap_eV": 1.01, "stable_charges": [1, 0, -1], "transition_levels": [{"charges": "+1/0", "above_valence_band_eV": 0.16, "below_conduction_band_eV": 0.85}, {"charges": "0/-1", "above_valence_band_eV": 0.34, "below_conduction_band_eV": 0.66}]}, "structure": {"cell": {"a": 5.545}, "sites": [["Ge", "4a", 0, 0, 0], ["Si", "4c", 0.25, 0.25, 0.25]], "relaxed_in": "r²SCAN", "starting_structure": "a calculated one from the Materials Project"}, "ground_state": {"method": "r²SCAN", "program": "our DFT code", "energy_above_hull_meV_per_atom": 13, "magnetic_order": "none"}, "notes_on_the_results": {"notes": ["VASP then relaxed the perfect cell and three of the defect's structures in DD-RSH-CAM, on the same lattice. The perfect cell's atoms hardly moved. The valence-band top is the perfect cell's highest level, moved by DD-RSH-CAM's own step from its k-point to the true top, and the gap of 1.0 eV is DD-RSH-CAM's by our DFT code. The step from the perfect cell's highest filled level to the valence-band top is 0.23 eV, by two DD-RSH-CAM runs in our DFT code on r²SCAN's structures: the perfect supercell at its one k-point, and the crystal's own cell on a k-mesh. Having only one k-point shifts that level, usually downwards through the exact exchange, and counting the step from it cancels that error. DD-RSH-CAM's share of exact exchange falls from 100% at short range to 8% at long range, which is the inverse of the crystal's electronic permittivity, and is half way between at 0.4 Å. Our DFT code then relaxed each of VASP's DD-RSH-CAM supercells further, with its own PAW files, starting from VASP's spins, and sought no other spin. The hybrid's structures, energies and forces, the potentials for its size corrections and the perfect cell's moves, gain and levels are all our DFT code's. VASP's runs give only the shapes and heights of the defect's orbitals, which decide whether a state counts, and the atoms' shares of the spin.", "With r²SCAN, VASP also relaxed the states that come within 1 eV of being stable in a larger supercell, of 256 atoms whose images lie 19.2 Å apart, and corrected them likewise. That changed their energies by +0.87 eV at +1, +0.41 eV at 0 and +0.26 eV at −1. That cell is body-centred cubic, and its one k-point, the zone's corner P, at (¼, ¼, ¼), keeps the whole symmetry of a tetrahedral site. The first cell's k-point doesn't, and so it splits degenerate levels, and can lower a defect's energy and distort it falsely. So a distortion that is described here may be partly or wholly false. DD-RSH-CAM wasn't run in that cell, and its energies at those charges are given the same changes. A still larger cell might move a level by up to as much again, either way.", "At a charge of 0 the larger supercell lowered the energy by 0.15 eV against the nearest other charges', so the first one was relaxed again with r²SCAN, from DD-RSH-CAM's structure. It ended no lower than before, so all of that change is taken to come from the cell's size and k-point. At a charge of −1 the larger supercell lowered the energy by 0.15 eV against the nearest other charges', so the first one was relaxed again with r²SCAN, from DD-RSH-CAM's structure. It ended no lower than before, so all of that change is taken to come from the cell's size and k-point.", "As the Fermi level rises through the gap, the defect's charge goes from +1 to 0, then −1. (+1/0) lies 0.16 eV above the valence-band top and 0.85 eV below the conduction-band bottom. (0/−1) lies 0.34 eV above the valence-band top and 0.66 eV below the conduction-band bottom.", "At a charge of −1, it has 4 Ge at 2.75 to 2.88 Å and 3 Si at 3.09 to 3.30 Å, where Si had 4 Ge at 2.40 Å, and lies 1.1 Å off the site, and one Ge atom has moved 1.5 Å away from the defect's site, and two Ge have formed a bond of 2.86 Å. At a charge of 0, with one unpaired electron and 46% of the atoms' spin on one Ge and one Er, it has 4 Ge at 2.70 to 2.86 Å and 2 Si at 3.19 Å, where Si had 4 Ge at 2.40 Å, and lies 1.1 Å off the site, and one Ge atom has moved 1.2 Å away from the defect's site. At a charge of +1, it has 4 Ge at 2.70 to 2.87 Å, where Si had 4 Ge at 2.40 Å, and lies 1.1 Å off the site, and 2 Ge atoms have moved 0.7 Å away from the defect's site.", "No figures are given for its capture of an electron at a charge of 0, since the atoms' relaxation between the two charges was calculated only in the first supercell, whose k-point can distort them falsely.", "This Er has no valence electron left to give once the defect's charge is −1, so at +1 the further holes are on the host's atoms. At a charge of +1 the larger supercell changed the energy by far more than is usual, which may come from the first cell's k-point or from a change of structure, so the energies and levels there are less sure. Only the nearest neighbours are listed, so longer bonds may be left out.", "The charge 0 is stable by only 0.09 eV, which is within this method's error, so it may not be stable at all.", "Another form of this crystal is 5 meV per atom lower, so this one may be unstable to a distortion that this supercell can't hold.", "The structure changes from the first supercell to the larger, by about 0.5 Å at a charge of 0 and 0.3 Å at a charge of −1. So the larger supercell's change of energy may still include a change of form, which the hybrid may not share, and the levels beside such a charge are less sure.", "The remaining notes are on the crystal's structure and ground state.", "At its size, the gap in r²SCAN is typically 20 to 40% too narrow, by our tests, and can be under half the real one."]}, "run_times": {"this_property": ["Our DFT code, r²SCAN DFPT permittivity and Born charges with their ground state (2 atoms, 7×7×7 k-mesh, 10×10×10 k-mesh for the density and further k-points of its own for the field's response): 20 s on 4 vCPUs (Intel Xeon Platinum 8488C).", "Our DFT code, RPA@r²SCAN dielectric matrix at one q-point with its ground state (2 atoms, 2×2×2 k-mesh, 383 empty bands, 150 eV screening cutoff): 2 s on 4 vCPUs (AMD EPYC).", "Our DFT code, DD-RSH-CAM single point (2 atoms, 7×7×7 k-mesh): 4 s on 16 vCPUs (AMD EPYC).", "Our DFT code, DD-RSH-CAM's screened stand-in single point with band energies (2 atoms, 7×7×7 k-mesh, bands at 3 k-points): 7 s on 16 vCPUs (AMD EPYC).", "Our DFT code, r²SCAN single point (2 atoms, 6×6×6 k-mesh): 2 s on 4 vCPUs (AMD EPYC 9R05).", "Our DFT code, HSE06 single point with band energies (2 atoms, 7×7×7 k-mesh, bands at 3 k-points): 6 s on 16 vCPUs (AMD EPYC).", "Our DFT code, r²SCAN single point with band energies (2 atoms, 432 k-points, bands at 4 k-points): 3 s on 4 vCPUs (Intel Xeon 6975P-C).", "Our DFT code, r²SCAN DFPT Γ-point phonons, permittivity and Born charges with their ground state (2 atoms, 7×7×7 k-mesh, 10×10×10 k-mesh for the density and further k-points of its own for the field's response): 12 s on 4 vCPUs (Intel Xeon 6975P-C).", "pydefect, finite-size charge corrections, 17 runs: 1 to 5 s each on 4 vCPUs, summing to 43 s.", "Our DFT code, DD-RSH-CAM single point of the perfect supercell for the step to the valence-band top (54 atoms, 1 k-point): 11 s on 16 vCPUs (Intel Xeon).", "Our DFT code, DD-RSH-CAM single point with band edges for the step to the valence-band top (2 atoms, 576 k-points): 10 s on 16 vCPUs (Intel Xeon).", "Our DFT code, DD-RSH-CAM single point of a supercell, 2 runs (54 atoms, 1 k-point): 1.9 to 2.1 min each on 4 vCPUs (Intel Xeon).", "Our DFT code, DD-RSH-CAM further relaxation of a supercell's atoms, 4 runs (54 atoms, 1 k-point): from 83 s (1 step) to 13 min (spin-polarised, 3 steps) on 4 vCPUs (Intel Xeon), summing to 24 min.", "Its runs, timed or not, include those on the perfect crystal, and the semilocal search for the defect's structures."]}}